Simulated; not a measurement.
{"formula": "RbSe3S", "space_group": "P-1", "property": "band gap", "method": {"name": "HSE06, without phonons or spin–orbit coupling, but for the values that name the coupling", "program": "dft", "known_error": "In our tests on 27 semiconductors to which it gave under 1 eV, HSE06 missed the measured gap by 0.2 eV on average."}, "notes": ["HSE06's band edges were sought on its k-mesh, at points where the ground state's bands lie at or near their edges, and where its own levels pointed to a narrower gap. So a place that symmetry doesn't fix is usually taken from those bands, and is only rough.", "Coordinates of k are in the reciprocal axes of the conventional cell."], "caution": "The crystal's structure or ground state is in some doubt; see the notes after the results.", "structure": {"cell": {"a": 6.119, "b": 6.681, "c": 8.327, "alpha": 98.4, "beta": 109.84, "gamma": 91.95}, "sites": [["Rb", "2i", 0.1696, 0.2406, 0.3317], ["Se", "2i", 0.1132, 0.7124, 0.1702], ["Se", "2i", 0.2374, 0.768, 0.469], ["Se", "2i", 0.487, 0.7461, 0.1277], ["S", "2i", 0.4103, 0.68, 0.8602]], "relaxed_in": "r²SCAN+rVV10", "starting_structure": "a calculated one from the Alexandria database"}, "values": {"band_gap_eV": 0.48, "gap_type": "indirect", "valence_top_at": "Γ", "conduction_bottom_at": "zone-boundary point k = (0.5, 0.5, −0.5)", "least_direct_gap_eV": 0.86, "least_direct_gap_at": "near k = (0.18, 0.46, −0.37)", "band_gap_with_spin_orbit_eV": 0.48}, "ground_state": {"method": "r²SCAN+rVV10", "program": "dft", "energy_above_hull_meV_per_atom": 77, "band_gap_eV": 0.11, "magnetic_order": "none"}, "notes_on_the_results": {"notes": ["Spin–orbit coupling doesn't change the gap in r²SCAN on this structure, and so is taken not to change HSE06's.", "The remaining notes are on the crystal's structure and ground state.", "The crystal's relaxation moved far from the starting structure."]}, "run_times": {"this_property": ["HSE06 single point with band energies, 3 runs (10 atoms, 48 k-points): from 29 s (bands at 14 k-points) to 33 s (bands at 4 k-points) on 32 vCPUs (Intel Xeon), summing to 91 s.", "r²SCAN single point (10 atoms, 32 k-points): 11 s on 4 vCPUs (Intel Xeon).", "r²SCAN single point (10 atoms, 144 k-points): 16 s on 16 vCPUs (Intel Xeon).", "r²SCAN single point with band energies, 3 runs (10 atoms, 80 k-points): from 8 s (bands at 15 k-points) to 16 s (bands at 197 k-points) on 16 vCPUs (Intel Xeon), summing to 33 s.", "r²SCAN+SOC single point with band energies (10 atoms, 48 k-points, with a search for the band edges over many further k-points): 21 s on 16 vCPUs (Intel Xeon).", "Together these used 68 vCPU-minutes.", "Of these, the runs added for a study of the band edges with spin–orbit coupling (methods run: r²SCAN, r²SCAN+SOC) used 19 vCPU-minutes.", "A calculation may also rest on runs that weren't added for it."]}}